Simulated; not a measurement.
{"formula": "ZnIn2Te3Se", "space_group": "P1", "property": "surface energy and band edges", "of": {"face": "(0 0 1)", "terminations": ["2 Te, with ZnIn at 1.65 Å beneath it as cut", "In, with Te at 1.35 Å beneath it as cut"]}, "method": {"name": "r²SCAN+rVV10 on a slab", "program": "dft"}, "notes": ["The cut breaks 5.5 In–Te (2.79 to 2.80 Å) bonds per nm², for the two new faces together.", "The slab's two sides differ, so its energy and stress are their means, and any pair of numbers is in the order of the terminations.", "The slab is bare and stoichiometric. A learned potential (PET-OMat) chose its cut.", "The values leave out spin–orbit coupling.", "The remaining notes are on the crystal's structure and ground state.", "The gap in r²SCAN+rVV10 is typically 20 to 30% too narrow, by our tests.", "With spin–orbit coupling a gap in r²SCAN+rVV10 is usually too narrow, so it needn't be nearer the real one than the gap without."], "caution": "Some of these results are doubtful; see the notes after them.", "values": {"mean_surface_energy_J_per_m2": null, "ionisation_energy_eV": null, "electron_affinity_eV": null}, "structure": {"cell": {"a": 6.047, "b": 6.06, "c": 7.409, "alpha": 65.96, "beta": 65.98, "gamma": 89.43}, "sites": [["Zn", "1a", 0, 0, 0], ["In", "1a", 0.2355, 0.7572, 0.4841], ["In", "1a", 0.4818, 0.5195, 0.9975], ["Te", "1a", 0.393, 0.3567, 0.7263], ["Te", "1a", 0.6425, 0.1416, 0.2621], ["Te", "1a", 0.8585, 0.9348, 0.7283], ["Se", "1a", 0.0877, 0.6283, 0.247]], "relaxed_in": "r²SCAN+rVV10", "starting_structure": "a calculated one from the Open Quantum Materials Database", "slab": {"atoms": 28, "thickness_A": 24.3, "surface_cell": {"a": 6.05, "b": 6.06, "gamma": 89.4}}}, "ground_state": {"method": "r²SCAN+rVV10", "program": "dft", "energy_above_hull_meV_per_atom": 9, "magnetic_order": "none"}, "notes_on_the_results": {"notes": ["As cut, the slab has an electric field inside, from a polar cut or from charge that passes between its sides, and it wasn't relaxed. Another termination of this face needn't have one. Such a field tilts a slab's levels, and makes its energy depend on its thickness. So its figures are unreliable, and none is given as a value."], "on_the_method": {"known_error": "None applies, since it gives no value."}}, "run_times": {"this_property": ["The learned potential PET-OMat, first guess at the structure, which DFT may not use (7 atoms): 9 s on 4 vCPUs (AMD EPYC).", "The learned potential PET-OMat, screening and relaxations of candidate slabs, 6 runs (at most 128 atoms): from 36 s (1 face) to 3.4 min (13 faces) on 16 vCPUs, summing to 7.4 min.", "r²SCAN+rVV10 single point, 31 runs: from 16 s (14 atoms, 32 k-points) to 6.9 min (56 atoms, 45 k-points, cell with vacuum) on 16 vCPUs, summing to 47 min.", "r²SCAN+rVV10 single point, 6 runs (7 atoms): from 10 s to 24 s (both of those: 60 k-points) on 4 vCPUs (Intel Xeon), summing to 98 s.", "r²SCAN+rVV10 relaxation in a fixed cell, 2 runs (6 k-points, cell with vacuum): 2.0 min (42 atoms, 7 steps) and 2.5 min (56 atoms, 8 steps) on 16 vCPUs (Intel Xeon).", "r²SCAN+rVV10 single point with band energies (56 atoms, 8 k-points, bands at 17 k-points, cell with vacuum): 3.3 min on 16 vCPUs (Intel Xeon).", "r²SCAN+rVV10 single point with band energies, 2 runs (7 atoms, bands at 1 k-point): 8 s (36 k-points) and 22 s (100 k-points) on 4 vCPUs (Intel Xeon).", "HSE06 single point with band energies (7 atoms, 100 k-points, bands at 3 k-points): 33 s on 32 vCPUs (AMD EPYC).", "HSE06 single point (42 atoms, 2 k-points, cell with vacuum): 71 s on 16 vCPUs (Intel Xeon).", "Together these used 17 vCPU-hours.", "These runs were for 10 cuts of its faces together."]}}